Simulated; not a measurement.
{"film": "amorphous Ga–Zn oxide (Ga:Zn = 1:5)", "defect": "one added H", "method": "Plane-wave PAW DFT in VASP 6.6.1, with the potentials In_d, Ga_d_GW, Zn, O and H, at 450 eV, in a periodic amorphous cell of about 72 metal atoms, made self-consistent at the one k-point (¼, ¼, ¼). Each run begins with a rough one in PBEsol, which in a charged cell gives a BRMIX warning, as it starts from neutral atoms. Every run is a single point at a structure that r²SCAN relaxed in our DFT code, in a cell that a learned potential had quenched. A defect's structure is a minimum from a search about one site. It needn't be the lowest there, nor its charge the stable one. The cell has one defect for about 100 O, and a uniform background cancels any charge. Its O are matched to the perfect film's by the least movement, which also names any vacant site, and a distance from the defect is from the nearest of that site and its H. r²SCAN and LAK are meta-GGAs, and HSE06 is a screened hybrid. A quadrupole coupling, as NMR sees it, is C_Q = eQV_zz/h, where V_zz is the largest principal value in size of the electric field gradient at the nucleus, with the atoms at rest and no spin. η is that tensor's asymmetry, from 0 to 1, and near 1 the sign of C_Q means little. Q is 2.85783 for ²H, −25.58 for ¹⁷O, 772 for ¹¹⁵In, 107 for ⁷¹Ga and 122 for ⁶⁷Zn, in mb (Pyykkö, Mol. Phys. 116, 1328, 2018), the last good to 8%. The cores are frozen, so their polarisation is left out. The atoms described are any H, any hydroxyl's O, the nearest metal to any H on metal and, where electrons are trapped, the nearby metal or pair of metals whose spheres gain most s electrons in r²SCAN. Beside an H, those must also match the metals that hold the electrons in our DFT code. If that leaves no O or no metal, the most changed one is added, which is that within 4 Å whose 1s level the defect moves most, up or down. In, Ga and Zn count as bonded to O within 2.65, 2.35 and 2.5 Å, and to H within 2.45, 2.2 and 2.25, and H to O within 1.3.", "film's_making": "The film is modelled by 7 cubic, periodic and stoichiometric cells of 150 atoms, with no surface and no hydrogen of their own. A learned potential cooled each from a melt, at 30 K/ps from 1,900 to 700 K, at no pressure. Most compositions were cooled more slowly, but those like this one then tend to crystallise. 1 more of this film's cells was dropped for beginning to crystallise. r²SCAN relaxed the cells to zero pressure, though a cube keeps a shear stress of about 1 GPa, and aged them: it put a vacancy (neutral, and +2) or a proton at each O, or a hydride beside each metal atom, relaxed, undid that and relaxed again, and kept any form that was over 0.04 eV lower with no O–O or metal–metal bond. A wider search can still find lower ones. A sputtered or ALD film isn't made so, and its structure may differ.", "known_errors": "Against PySCF's r²SCAN with all electrons in 11 small molecules, the gradients at In, Ga and Zn were on average 10 to 12% too small with the usual potentials, and 2 to 4% with semicore ones, which free the next s and p shells. With either they were about 4% too small at O, and 3% too large at H. In four cells of amorphous InGaZnO₄, semicore potentials raised In's by 10%, Ga's by 9% and Zn's by 4%. No value here is corrected for that. In five defects' cells with the usual potentials, a cutoff of 600 eV or four k-points moved an element's in r²SCAN by under 1% on average. No larger cell was tried, and no second code has repeated a film.", "lab_check": "Against seven measured couplings of Zn, Ga and O in crystalline oxides and hydroxides, r²SCAN's median miss was 20%, which misses our bar of 15%, LAK's 20% and HSE06's 18%. r²SCAN's were 20 to 26% too small at three Ga, 43% at the one Zn, and up to 17% too large at three O. With semicore potentials, which we tried afterwards, its median miss was 18%. We found none at In or H, or in a film.", "series": "Quadrupole couplings: added H atoms in amorphous Ga–Zn oxide (Ga:Zn = 1:5)", "cell": {"name": "cell 7, site 131", "atoms_with_no_defect": "Ga12 Zn60 O78", "side_Å": 12.29, "film's_density_g/cm³": 5.27}, "charge": "+1", "hydrogen_is": "a hydroxyl", "atoms_within_4_Å_of_the_defect_or_described_below,_by_their_numbers_in_this_cell,_xyz_in_Å": "H 150: 0.00 0.00 0.00; O 143: -0.07 1.00 -0.05; O 89: -0.12 -1.67 -0.25; Zn 67: -2.12 1.27 -0.18; Zn 63: 0.88 2.05 1.25; Zn 36: -1.62 -1.49 -1.45; Zn 51: 1.12 1.87 -1.53; Zn 20: 1.62 -2.01 -0.83; O 140: -2.04 0.44 2.03; O 82: -2.13 0.35 -1.95; O 125: 2.61 0.61 -1.43; Zn 15: -0.69 -0.39 3.09; Zn 57: -0.71 -3.13 0.95; O 76: 2.07 -1.13 2.50; O 131: 0.82 3.52 -0.46; O 80: -3.27 -1.61 -0.25; O 97: 2.82 1.95 1.36; O 91: -0.64 -2.28 2.86; Zn 19: -3.29 -1.05 1.62; Ga 11: -1.37 1.29 -3.34; Ga 2: 3.69 1.09 -0.01; O 139: 0.26 2.18 -3.20", "about_this_form": ["The film doesn't go back once this defect is undone, so its changes include a lasting rearrangement."], "nuclei": [{"nucleus": "²H of atom 150", "is": "a hydroxyl's H", "neighbours_(and_how_many_O_each_metal_has)": "nearest O at 1.003 and 1.69 Å; its O has Zn at 1.92 Å (4 O), Zn at 2.08 Å (5 O), Zn at 2.09 Å (4 O)", "C_Q_MHz": {"r²SCAN": 0.187, "LAK": 0.185, "HSE06": 0.187}, "η": {"r²SCAN": 0.03, "LAK": 0.04, "HSE06": 0.03}}, {"nucleus": "¹⁷O of atom 143", "is": "a hydroxyl's O", "neighbours_(and_how_many_O_each_metal_has)": "Zn at 1.92 Å (4 O), Zn at 2.08 Å (5 O), Zn at 2.09 Å (4 O); H at 1.003 Å", "from_the_defect_Å": 1.0, "in_the_perfect_film": "Zn at 1.87 Å (4 O), Zn at 2.00 Å (4 O), Zn at 2.04 Å (4 O), Zn at 2.05 Å (4 O)", "moved_from_there_Å": 0.32, "in_the_perfect_film_in_r²SCAN": {"C_Q_MHz": 2.65, "η": 0.7}, "C_Q_MHz": {"r²SCAN": -4.24, "LAK": -4.44, "HSE06": -4.33}, "η": {"r²SCAN": 0.42, "LAK": 0.38, "HSE06": 0.41}}, {"nucleus": "⁶⁷Zn of atom 15", "is": "the most changed metal within 4 Å", "neighbours": "O at 1.90, 1.91 and 1.98 Å; nearest metal Zn at 3.03 Å", "from_the_defect_Å": 3.19, "in_the_perfect_film": "O at 1.99, 2.04, 2.04 and 2.05 Å; nearest metal Zn at 2.90 Å", "moved_from_there_Å": 1.64, "in_the_perfect_film_in_r²SCAN": {"C_Q_MHz": 29.7, "η": 0.49}, "C_Q_MHz": {"r²SCAN": 49.7, "LAK": 50.6, "HSE06": 50.4}, "η": {"r²SCAN": 0.21, "LAK": 0.2, "HSE06": 0.23}}], "other_atoms_within_4_Å": {"columns": "the atom (and its neighbours), its distance from the defect in Å, C_Q in MHz in the perfect film in r²SCAN, the same here in r²SCAN, LAK and HSE06, and η here in r²SCAN", "rows": ["O 89 (Zn3, was Zn4) 1.69 -2.14 -2.89 -2.77 -2.96 0.70", "Zn 67 (5 O, was 4 O) 2.48 -16.3 -6.8 -7.0 -6.9 0.90", "Zn 63 (4 O) 2.55 42.3 36.9 37.5 37.5 0.50", "Zn 36 (4 O) 2.64 16.0 16.9 17.2 17.3 0.28", "Zn 51 (4 O) 2.67 25.5 25.8 26.4 26.3 0.37", "Zn 20 (3 O, was 4 O) 2.71 27.4 49.3 50.1 50.0 0.43", "O 140 (Zn4) 2.91 2.47 -2.56 -2.40 -2.64 0.41", "O 82 (GaZn3) 2.91 -3.40 -3.80 -3.62 -3.98 0.35", "O 125 (GaZn2, was GaZn3) 3.04 -2.97 4.72 4.34 4.93 0.62", "Zn 57 (4 O) 3.34 25.2 -17.6 -17.9 -18.3 0.93", "O 76 (GaZn2) 3.43 -1.85 2.48 2.28 2.60 0.86", "O 131 (GaZn3) 3.65 3.81 3.12 2.95 3.20 0.64", "O 80 (Zn4) 3.65 -2.32 -2.35 -2.28 -2.41 0.68", "O 97 (Ga2Zn) 3.69 4.86 4.99 4.61 5.20 0.86", "O 91 (Zn4) 3.71 -2.41 -1.46 1.38 -1.57 0.99", "Zn 19 (4 O) 3.82 26.5 23.9 24.4 24.2 0.21", "Ga 11 (4 O) 3.84 11.8 13.0 13.1 13.5 0.40", "Ga 2 (4 O) 3.85 7.8 8.2 8.3 8.8 0.94", "O 139 (Ga2Zn) 3.88 6.15 6.02 5.63 6.22 0.47"]}, "run_times": ["r²SCAN ground state, with core levels and field gradients, in VASP, 2 runs (150 to 151 atoms): 501 to 588 s each on 16 vCPUs (AMD EPYC, Intel Xeon).", "LAK ground state, with core levels and field gradients, in VASP (151 atoms): 653 s on 16 vCPUs (AMD EPYC).", "HSE06 ground state, with core levels and field gradients, in VASP (151 atoms): 3,548 s on 16 vCPUs (Intel Xeon)."]}